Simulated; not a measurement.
{"series": "A free film of monoclinic (P2₁/c) Hf0.5Zr0.5O2 with (010) faces, 6 layers of cations thick, at its crystal's own lattice, with n × (O replaced by 2 F) on each face of the cell", "what_changes": "the number n", "about": "These values are gathered from the members' own records, and the series may have further members that aren't given here. A pair of members is compared in the methods that have both. The methods disagree on it if two put it in opposite orders, each by more than any stated margin, and it's otherwise too close to tell if one is within that margin. Signs are counted likewise. A percentage is null where the mean size is within the margin. Agreement between methods doesn't show that they're right.", "quantities": [{"quantity": "the mean surface energy of its two faces, against free HF and H2O at 0 K, in J/m²", "methods_and_checks": ["Single points, in VASP unless another code is named, on r²SCAN+rVV10 structures that the learned potential PET-MAD searched, at 0 K with static nuclei. One-shot HSE06 is HSE06's energy and levels on r²SCAN+rVV10's orbitals, without self-consistency. It hasn't been checked against measurements. A search with twice the effort, from another seed, found a lower form, by over 0.02 J/m², in 3 of 34 films with an ending or moved ions that keep their phase. The largest gain was 0.09 J/m², or 8% of their mean surface energy. The records give the forms so found, but a film with no such start may have missed as much."], "members": [{"member": "n = 1", "r²SCAN+rVV10": 0.371, "r²SCAN": 0.182, "PBEsol": 0.244, "LDA": 0.308, "one-shot HSE06": 0.192, "HSE06": 0.189}, {"member": "n = 2", "r²SCAN+rVV10": -1.071, "r²SCAN": -1.203, "PBEsol": -0.991, "LDA": -1.133, "one-shot HSE06": -1.053, "HSE06": -1.059}], "agreement": {"margin": 0.02, "all methods": {"on_each_member's_sign": {"agree": 2, "disagree": 0}, "on_each_pair's_order": {"agree": 1, "disagree": 0}}, "r²SCAN against r²SCAN+rVV10": {"on_each_member's_sign": {"agree": 2, "disagree": 0}, "on_each_pair's_order": {"agree": 1, "disagree": 0}, "mean_difference": -0.161, "mean_absolute_difference_as_percent_of_the_mean_size": 22.3, "mean_absolute_difference_in_changes_between_members_as_percent_of_their_mean_size": 4.0}, "PBEsol against r²SCAN+rVV10": {"on_each_member's_sign": {"agree": 2, "disagree": 0}, "on_each_pair's_order": {"agree": 1, "disagree": 0}, "mean_difference": -0.0235, "mean_absolute_difference_as_percent_of_the_mean_size": 14.4, "mean_absolute_difference_in_changes_between_members_as_percent_of_their_mean_size": 14.4}, "LDA against r²SCAN+rVV10": {"on_each_member's_sign": {"agree": 2, "disagree": 0}, "on_each_pair's_order": {"agree": 1, "disagree": 0}, "mean_difference": -0.0625, "mean_absolute_difference_as_percent_of_the_mean_size": 8.7, "mean_absolute_difference_in_changes_between_members_as_percent_of_their_mean_size": 0.1}, "one-shot HSE06 against r²SCAN+rVV10": {"on_each_member's_sign": {"agree": 2, "disagree": 0}, "on_each_pair's_order": {"agree": 1, "disagree": 0}, "mean_difference": -0.0805, "mean_absolute_difference_as_percent_of_the_mean_size": 13.7, "mean_absolute_difference_in_changes_between_members_as_percent_of_their_mean_size": 13.7}, "HSE06 against r²SCAN+rVV10": {"on_each_member's_sign": {"agree": 2, "disagree": 0}, "on_each_pair's_order": {"agree": 1, "disagree": 0}, "mean_difference": -0.085, "mean_absolute_difference_as_percent_of_the_mean_size": 13.5, "mean_absolute_difference_in_changes_between_members_as_percent_of_their_mean_size": 13.5}}}, {"quantity": "the film's energy over the compound's usual crystal, against free HF and H2O at 0 K, in meV per cation", "methods_and_checks": ["Single points, in VASP unless another code is named, on r²SCAN+rVV10 structures that the learned potential PET-MAD searched, at 0 K with static nuclei. One-shot HSE06 is HSE06's energy and levels on r²SCAN+rVV10's orbitals, without self-consistency. It hasn't been checked against measurements. A search with twice the effort, from another seed, found a lower form, by over 0.02 J/m², in 3 of 34 films with an ending or moved ions that keep their phase. The largest gain was 0.09 J/m², or 8% of their mean surface energy. The records give the forms so found, but a film with no such start may have missed as much."], "members": [{"member": "n = 1", "r²SCAN+rVV10": 102.6, "r²SCAN": 50.2, "PBEsol": 67.5, "LDA": 85.0, "one-shot HSE06": 53.2, "HSE06": 52.2}, {"member": "n = 2", "r²SCAN+rVV10": -295.9, "r²SCAN": -332.3, "PBEsol": -273.7, "LDA": -313.0, "one-shot HSE06": -291.0, "HSE06": -292.5}], "agreement": {"margin": 3.0, "all methods": {"on_each_member's_sign": {"agree": 2, "disagree": 0}, "on_each_pair's_order": {"agree": 1, "disagree": 0}}, "r²SCAN against r²SCAN+rVV10": {"on_each_member's_sign": {"agree": 2, "disagree": 0}, "on_each_pair's_order": {"agree": 1, "disagree": 0}, "mean_difference": -44.4, "mean_absolute_difference_as_percent_of_the_mean_size": 22.3, "mean_absolute_difference_in_changes_between_members_as_percent_of_their_mean_size": 4.0}, "PBEsol against r²SCAN+rVV10": {"on_each_member's_sign": {"agree": 2, "disagree": 0}, "on_each_pair's_order": {"agree": 1, "disagree": 0}, "mean_difference": -6.45, "mean_absolute_difference_as_percent_of_the_mean_size": 14.4, "mean_absolute_difference_in_changes_between_members_as_percent_of_their_mean_size": 14.4}, "LDA against r²SCAN+rVV10": {"on_each_member's_sign": {"agree": 2, "disagree": 0}, "on_each_pair's_order": {"agree": 1, "disagree": 0}, "mean_difference": -17.4, "mean_absolute_difference_as_percent_of_the_mean_size": 8.7, "mean_absolute_difference_in_changes_between_members_as_percent_of_their_mean_size": 0.1}, "one-shot HSE06 against r²SCAN+rVV10": {"on_each_member's_sign": {"agree": 2, "disagree": 0}, "on_each_pair's_order": {"agree": 1, "disagree": 0}, "mean_difference": -22.3, "mean_absolute_difference_as_percent_of_the_mean_size": 13.6, "mean_absolute_difference_in_changes_between_members_as_percent_of_their_mean_size": 13.6}, "HSE06 against r²SCAN+rVV10": {"on_each_member's_sign": {"agree": 2, "disagree": 0}, "on_each_pair's_order": {"agree": 1, "disagree": 0}, "mean_difference": -23.5, "mean_absolute_difference_as_percent_of_the_mean_size": 13.5, "mean_absolute_difference_in_changes_between_members_as_percent_of_their_mean_size": 13.5}}}, {"quantity": "the film's gap, in eV", "methods_and_checks": ["Single points, in VASP unless another code is named, on r²SCAN+rVV10 structures that the learned potential PET-MAD searched, at 0 K with static nuclei. One-shot HSE06 is HSE06's energy and levels on r²SCAN+rVV10's orbitals, without self-consistency. The crystals' ionisation energies in HSE06, one-shot or self-consistent, against 9 from photoemission on oxides and GaN: 7% off on average (our mark is 10%), and 3 are too large in size; the changes between them are 71% off (mark 50%), and 24 of 27 go the right way. This missed our marks. A search with twice the effort, from another seed, found a lower form, by over 0.02 J/m², in 3 of 34 films with an ending or moved ions that keep their phase. The largest gain was 0.09 J/m², or 8% of their mean surface energy. The records give the forms so found, but a film with no such start may have missed as much. One-shot gaps are wider than self-consistent ones by 10% in TiO2, 32% in CeO2, and within 5% of them in our other compounds that had both."], "members": [{"member": "n = 1", "r²SCAN+rVV10": 4.5, "one-shot HSE06": 5.69, "HSE06": 5.59}, {"member": "n = 2", "r²SCAN+rVV10": 4.42, "one-shot HSE06": 5.62, "HSE06": 5.53}], "agreement": {"margin": 0.05, "all methods": {"on_each_member's_sign": {"agree": 2, "disagree": 0}, "on_each_pair's_order": {"agree": 1, "disagree": 0}}, "one-shot HSE06 against r²SCAN+rVV10": {"on_each_member's_sign": {"agree": 2, "disagree": 0}, "on_each_pair's_order": {"agree": 1, "disagree": 0}, "mean_difference": 1.2, "mean_absolute_difference_as_percent_of_the_mean_size": 26.8, "mean_absolute_difference_in_changes_between_members_as_percent_of_their_mean_size": 12.5}, "HSE06 against r²SCAN+rVV10": {"on_each_member's_sign": {"agree": 2, "disagree": 0}, "on_each_pair's_order": {"agree": 1, "disagree": 0}, "mean_difference": 1.1, "mean_absolute_difference_as_percent_of_the_mean_size": 24.7, "mean_absolute_difference_in_changes_between_members_as_percent_of_their_mean_size": 25.0}}}, {"quantity": "the crystal's ionisation energy through the film's faces, as their mean, in eV", "methods_and_checks": ["Single points, in VASP unless another code is named, on r²SCAN+rVV10 structures that the learned potential PET-MAD searched, at 0 K with static nuclei. One-shot HSE06 is HSE06's energy and levels on r²SCAN+rVV10's orbitals, without self-consistency. The crystals' ionisation energies in HSE06, one-shot or self-consistent, against 9 from photoemission on oxides and GaN: 7% off on average (our mark is 10%), and 3 are too large in size; the changes between them are 71% off (mark 50%), and 24 of 27 go the right way. This missed our marks. A search with twice the effort, from another seed, found a lower form, by over 0.02 J/m², in 3 of 34 films with an ending or moved ions that keep their phase. The largest gain was 0.09 J/m², or 8% of their mean surface energy. The records give the forms so found, but a film with no such start may have missed as much. One-shot gaps are wider than self-consistent ones by 10% in TiO2, 32% in CeO2, and within 5% of them in our other compounds that had both."], "members": [{"member": "n = 1", "r²SCAN+rVV10": 8.14, "one-shot HSE06": 8.87, "HSE06": 8.91}, {"member": "n = 2", "r²SCAN+rVV10": 8.63, "one-shot HSE06": 9.36, "HSE06": 9.44}], "agreement": {"margin": 0.05, "all methods": {"on_each_member's_sign": {"agree": 2, "disagree": 0}, "on_each_pair's_order": {"agree": 1, "disagree": 0}}, "one-shot HSE06 against r²SCAN+rVV10": {"on_each_member's_sign": {"agree": 2, "disagree": 0}, "on_each_pair's_order": {"agree": 1, "disagree": 0}, "mean_difference": 0.73, "mean_absolute_difference_as_percent_of_the_mean_size": 8.7, "mean_absolute_difference_in_changes_between_members_as_percent_of_their_mean_size": 0.0}, "HSE06 against r²SCAN+rVV10": {"on_each_member's_sign": {"agree": 2, "disagree": 0}, "on_each_pair's_order": {"agree": 1, "disagree": 0}, "mean_difference": 0.79, "mean_absolute_difference_as_percent_of_the_mean_size": 9.4, "mean_absolute_difference_in_changes_between_members_as_percent_of_their_mean_size": 8.2}}}, {"quantity": "the energy of the change from the bare film, against free HF and H2O at 0 K, in eV for each (O replaced by 2 F)", "methods_and_checks": ["Single points, in VASP unless another code is named, on r²SCAN+rVV10 structures that the learned potential PET-MAD searched, at 0 K with static nuclei. One-shot HSE06 is HSE06's energy and levels on r²SCAN+rVV10's orbitals, without self-consistency. It hasn't been checked against measurements. A search with twice the effort, from another seed, found a lower form, by over 0.02 J/m², in 3 of 34 films with an ending or moved ions that keep their phase. The largest gain was 0.09 J/m², or 8% of their mean surface energy. The records give the forms so found, but a film with no such start may have missed as much."], "members": [{"member": "n = 1", "r²SCAN+rVV10": -2.183, "r²SCAN": -2.127, "PBEsol": -1.909, "LDA": -2.221, "one-shot HSE06": -1.929, "HSE06": -1.933}, {"member": "n = 2", "r²SCAN+rVV10": -2.287, "r²SCAN": -2.211, "PBEsol": -1.978, "LDA": -2.305, "one-shot HSE06": -1.997, "HSE06": -2.001}], "agreement": {"margin": 0.03, "all methods": {"on_each_member's_sign": {"agree": 2, "disagree": 0}, "on_each_pair's_order": {"agree": 1, "disagree": 0}}, "r²SCAN against r²SCAN+rVV10": {"on_each_member's_sign": {"agree": 2, "disagree": 0}, "on_each_pair's_order": {"agree": 1, "disagree": 0}, "mean_difference": 0.066, "mean_absolute_difference_as_percent_of_the_mean_size": 3.0, "mean_absolute_difference_in_changes_between_members_as_percent_of_their_mean_size": 19.2}, "PBEsol against r²SCAN+rVV10": {"on_each_member's_sign": {"agree": 2, "disagree": 0}, "on_each_pair's_order": {"agree": 1, "disagree": 0}, "mean_difference": 0.291, "mean_absolute_difference_as_percent_of_the_mean_size": 13.0, "mean_absolute_difference_in_changes_between_members_as_percent_of_their_mean_size": 33.7}, "LDA against r²SCAN+rVV10": {"on_each_member's_sign": {"agree": 2, "disagree": 0}, "on_each_pair's_order": {"agree": 1, "disagree": 0}, "mean_difference": -0.028, "mean_absolute_difference_as_percent_of_the_mean_size": 1.3, "mean_absolute_difference_in_changes_between_members_as_percent_of_their_mean_size": 19.2}, "one-shot HSE06 against r²SCAN+rVV10": {"on_each_member's_sign": {"agree": 2, "disagree": 0}, "on_each_pair's_order": {"agree": 1, "disagree": 0}, "mean_difference": 0.272, "mean_absolute_difference_as_percent_of_the_mean_size": 12.2, "mean_absolute_difference_in_changes_between_members_as_percent_of_their_mean_size": 34.6}, "HSE06 against r²SCAN+rVV10": {"on_each_member's_sign": {"agree": 2, "disagree": 0}, "on_each_pair's_order": {"agree": 1, "disagree": 0}, "mean_difference": 0.268, "mean_absolute_difference_as_percent_of_the_mean_size": 12.0, "mean_absolute_difference_in_changes_between_members_as_percent_of_their_mean_size": 34.6}}}, {"quantity": "the mean surface stress, in N/m", "methods_and_checks": ["Single points, in VASP unless another code is named, on r²SCAN+rVV10 structures that the learned potential PET-MAD searched, at 0 K with static nuclei. One-shot HSE06 is HSE06's energy and levels on r²SCAN+rVV10's orbitals, without self-consistency. It hasn't been checked against measurements. A search with twice the effort, from another seed, found a lower form, by over 0.02 J/m², in 3 of 34 films with an ending or moved ions that keep their phase. The largest gain was 0.09 J/m², or 8% of their mean surface energy. The records give the forms so found, but a film with no such start may have missed as much."], "members": [{"member": "n = 1", "r²SCAN+rVV10": 1.15}, {"member": "n = 2", "r²SCAN+rVV10": 0.0}]}]}